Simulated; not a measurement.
{"formula": "LaBiS3", "space_group": "P2_1/m", "property": "Seebeck coefficient against doping and temperature", "of": {"carriers": "holes"}, "method": {"name": "Boltzmann equation at a constant relaxation time, on r²SCAN's bands with spin–orbit coupling and without rVV10", "program": "The DFT code and BoltzTraP2 26.3.1", "known_error": "In our only tests with gaps over 1 eV in r²SCAN, on three oxides and TiCoSb, whose gaps reach 2.2 eV, it fell short of all 14 measured coefficients, typically by a third. Our checks add no k-points between the lines that a note describes, so a value can occasionally be off by several times what they show, above all where many bands cross near an edge, as in a supercell."}, "notes": ["Each mass is that of one parabolic band with as many holes and the same conductivity or Seebeck coefficient. Those are of the holes alone, and count the undoped crystal's own among them.", "The values without an axis are for grains of all orientations side by side. In so low a symmetry the axes are the conductivity's principal ones, which are found anew at each doping and temperature.", "While one sign of carrier conducts, the coefficient depends on how the relaxation time changes with energy, and not on its length. The second set of values has scattering in proportion to the density of states, which in doped crystals missed measurements by more, nearly always falling short, and sometimes had the wrong sign.", "The highest power factor is sought among the dopings of 10¹⁷ to 10²¹ per cm³ that give the coefficient the carriers' own sign, and leave the Fermi level within 0.5 eV of the gap.", "Doping only moves the Fermi level in the static crystal's bands, which is crude at 10²¹ per cm³. Phonon drag and polarons are left out, and whether the crystal can be so doped or so heated isn't calculated.", "The remaining notes are on the crystal's structure and ground state.", "Without spin–orbit coupling, the gap in r²SCAN+rVV10 of a compound of Pb, Bi or Po can be far wider than the real one, as it is in PbTe and Bi₂Te₃.", "With spin–orbit coupling a gap in r²SCAN+rVV10 is usually too narrow, so it needn't be nearer the real one than the gap without."], "caution": "Some of these results are doubtful; see the notes after them.", "structure": {"cell": {"a": 7.97, "b": 4.048, "c": 8.064, "beta": 93.27}, "sites": [["La", "2e", 0.1256, 0.25, 0.2798], ["Bi", "2e", 0.6529, 0.25, 0.1694], ["S", "2e", 0.1205, 0.25, 0.8942], ["S", "2e", 0.6108, 0.25, 0.8223], ["S", "2e", 0.8198, 0.25, 0.4729]], "relaxed_in": "r²SCAN+rVV10", "starting_structure": "a calculated one from the Alexandria database"}, "values": {"net_doping_per_cm3": [1e+18, 1e+19, 1e+20, 1e+21], "seebeck_coefficient_microvolt_per_K": {"300 K": [604, 406, 209, 42], "600 K": [664, 465, 267, 80], "900 K": [482, 498, 303, 112]}, "seebeck_coefficient_with_scattering_by_density_of_states_microvolt_per_K": {"300 K": [589, 391, 198, 24], "600 K": [645, 448, 249, 51], "900 K": [112, 464, 276, 74]}, "seebeck_coefficient_by_axis_microvolt_per_K": {"best conducting": {"300 K": [608, 410, 211, 40], "600 K": [663, 465, 266, 75], "900 K": [657, 497, 299, 104]}, "second": {"300 K": [596, 398, 203, 38], "600 K": [659, 461, 263, 78], "900 K": [289, 492, 301, 113]}, "third": {"300 K": [608, 410, 220, 59], "600 K": [686, 488, 292, 107], "900 K": [404, 526, 334, 144]}}, "conductivity_over_relaxation_time_1e18_per_ohm_m_s": {"300 K": [0.023, 0.23, 2.3, 19], "600 K": [0.021, 0.21, 2.1, 17], "900 K": [0.023, 0.19, 1.8, 15]}, "conductivity_over_relaxation_time_by_axis_1e18_per_ohm_m_s": {"best conducting": {"300 K": [0.038, 0.38, 3.8, 32], "600 K": [0.035, 0.35, 3.5, 29], "900 K": [0.034, 0.31, 3.0, 25]}, "second": {"300 K": [0.025, 0.25, 2.4, 19], "600 K": [0.022, 0.22, 2.1, 17], "900 K": [0.028, 0.19, 1.9, 15]}, "third": {"300 K": [0.0053, 0.053, 0.52, 6.0], "600 K": [0.0055, 0.055, 0.55, 5.8], "900 K": [0.0076, 0.055, 0.55, 5.5]}}, "undoped_seebeck_coefficient_microvolt_per_K": {"600 K": -363, "900 K": -212}, "undoped_seebeck_coefficient_with_scattering_by_density_of_states_microvolt_per_K": {"600 K": -758, "900 K": -473}, "undoped_seebeck_coefficient_by_axis_microvolt_per_K": {"best conducting": {"600 K": -641, "900 K": -442}, "second": {"600 K": 168, "900 K": 280}, "third": {"600 K": -65, "900 K": -47}}, "undoped_conductivity_over_relaxation_time_1e18_per_ohm_m_s": {"600 K": 0.0004, "900 K": 0.017}, "undoped_conductivity_over_relaxation_time_by_axis_1e18_per_ohm_m_s": {"best conducting": {"600 K": 0.00075, "900 K": 0.032}, "second": {"600 K": 0.0003, "900 K": 0.013}, "third": {"600 K": 0.00016, "900 K": 0.0066}}, "undoped_carriers_of_each_sign_per_cm3": {"600 K": 5700000000000000.0, "900 K": 3e+17}, "fermi_level_below_the_valence_band_top_eV": {"300 K": [-0.12, -0.06, 0.01, 0.16], "600 K": [-0.29, -0.17, -0.04, 0.15], "900 K": [-0.47, -0.3, -0.11, 0.12]}, "conductivity_mass_in_electron_masses": {"300 K": [1.2, 1.2, 1.3, 1.5], "600 K": [1.3, 1.3, 1.4, 1.6], "900 K": [1.5, 1.5, 1.5, 1.8]}, "seebeck_mass_in_electron_masses": {"300 K": [2.4, 2.3, 2.2, 1.4], "600 K": [1.9, 1.9, 1.8, 1.4], "900 K": [1.6, 1.6, 1.6, 1.4]}, "highest_power_factor_over_relaxation_time_1e10_W_per_m_K2_s": {"300 K": 10, "600 K": 18, "900 K": 24}, "doping_at_that_power_factor_per_cm3": {"300 K": 2e+20, "600 K": 3e+20, "900 K": 4e+20}, "seebeck_coefficient_at_that_power_factor_microvolt_per_K": {"300 K": 170, "600 K": 176, "900 K": 179}, "gap_of_these_bands_eV": 1.02}, "ground_state": {"method": "r²SCAN+rVV10", "program": "dft", "energy_above_hull_meV_per_atom": 45, "magnetic_order": "none"}, "notes_on_the_results": {"notes": ["The undoped crystal's own electrons and holes change the coefficient by 10 μV/K or more up to 10¹⁸ per cm³ at 900 K, and the second set's often at heavier doping and lower temperature too. Those values hang on the gap, and on giving electrons and holes the same relaxation time. r²SCAN usually makes a gap too narrow. HSE06 gives these bands a gap of 1.32 eV.", "The bands have a gap of 1.02 eV, against a gap of 1.62 eV without spin–orbit coupling. r²SCAN puts empty f bands too low and filled ones too high, so these results would be unreliable if the narrow f bands of La lay near a band edge, which this calculation doesn't tell.", "Within 0.3 eV of their top, the valence bands have maxima at the zone-boundary point k = (0.5, 0, 0) (one valley). Here k is in the reciprocal axes of the conventional cell. Valleys with a barrier of under 15 meV between them count as one. Where two bands cross, the interpolation can make the crossing look like a valley.", "The sums count the calculated bands' states within 1.2 eV of the band edges, with BoltzTraP2's limit on the Fermi function's argument (fd._FD_XMAX) set to 60. For the second set, our script finds the mean squared velocity at each energy in bins of 0.005 meV, on up to eight randomly shifted k-meshes.", "BoltzTraP2 interpolated the bands from 1,079 k-points that symmetry leaves distinct, and misses further points near the edges by about 1 meV. The crystal's lattice planes lie up to 8.1 Å apart, so each k-point near a band edge was put on a line of 16 across the zone, at right angles to those planes. As a check, the sums were repeated with lines of half as many, and with a Fourier series that is smoother from one line to the next, each time with other random shifts. That changes the given tables of Seebeck coefficients and conductivities by 1% or less, with a coefficient's size taken as at least 86 μV/K and at most 500.", "The undoped values hang on the gap, and the coefficient above all on the assumption that electrons and holes have the same relaxation time. At 600 K they hold only for a perfect crystal, since a real one's defects can outnumber so few carriers. At 300 K so few carriers cross the gap that they aren't given.", "The remaining notes are on the crystal's structure and ground state.", "The crystal lies 45 meV per atom above another structure of this formula, one built by analogy with a form of LaTmS₃, in space group P2_1/m too but with its atoms arranged differently."]}, "run_times": {"this_property": ["r²SCAN single point, 2 runs (10 atoms): 7 s (36 k-points) and 22 s (168 k-points) on 4 vCPUs (AMD EPYC).", "r²SCAN single point with band energies, 3 runs (10 atoms, 36 k-points): from 8 s (bands at 20 k-points) to 14 s (bands at 17 k-points) on 4 vCPUs (AMD EPYC), summing to 36 s.", "r²SCAN+SOC single point with band energies, 3 runs (10 atoms, 36 k-points): from 17 s (bands at 52 k-points) to 36 s (bands at 145 k-points) on 16 vCPUs (AMD EPYC), summing to 88 s.", "r²SCAN+SOC single point with band energies, 3 runs (10 atoms, 36 k-points): from 69 s to 3.2 min (both of those: bands at 233 k-points) on 16 vCPUs (Intel Xeon), summing to 6.9 min.", "BoltzTraP2, band interpolation and Boltzmann transport, 3 runs (10 atoms, 8 bands): from 13 s (903 irreducible k-points) to 15 s (1,079 irreducible k-points) on 4 vCPUs (Intel Xeon), summing to 42 s.", "BoltzTraP2, band interpolation and search for valleys (10 atoms, 8 bands, 387 irreducible k-points): 3 s on 4 vCPUs (Intel Xeon).", "Together these used 2.4 vCPU-hours."]}}